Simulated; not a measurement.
{"formula": "RbCrSbCl6", "space_group": "C2", "property": "refractive index and optical absorption", "method": {"name": "r²SCAN+U+rVV10 by independent particles, moved to HSE06's gap, without excitons, local fields, phonons or spin–orbit coupling", "program": "dft", "known_error": "We have no test on magnets, and in our tests on 54 other crystals with direct gaps over 1.2 eV, it missed the refractive index measured below the gap by 3% on average."}, "notes": ["In a magnet one shift for all transitions is crude, and those within an ion's own shell, which colour many such crystals, are missing. If p, d or f levels of Sb form a band edge, spin–orbit coupling mixes them, which can brighten a weak or forbidden transition, though not one that parity forbids, and can shrink the spread between polarisations.", "The onsets share the error of HSE06's gap. In our tests on 44 magnetic insulators of 3d metals, HSE06 missed the measured gap, mostly an edge of absorption, by 0.7 eV on average, and was usually too wide.", "The remaining notes are on the crystal's structure and ground state.", "In our tests on five chlorides and bromides, the gap in r²SCAN with a U was up to 1.5 eV too narrow.", "r²SCAN+U+rVV10 can choose the wrong magnetic order, or give one to a crystal that really has none."], "caution": "Some of these results are doubtful; see the notes after them.", "structure": {"cell": {"a": 6.812, "b": 11.769, "c": 6.91, "beta": 91.81}, "sites": [["Rb", "2a", 0, 0, 0], ["Cr", "2b", 0, 0.6733, 0.5], ["Sb", "2b", 0, 0.3402, 0.5], ["Cl", "4c", 0.1167, 0.5307, 0.7215], ["Cl", "4c", 0.1683, 0.2006, 0.7281], ["Cl", "4c", 0.1677, 0.8179, 0.6953]], "relaxed_in": "r²SCAN+U+rVV10 (U = 1 eV on Cr)", "starting_structure": "a calculated one from the Alexandria database"}, "values": {"refractive_index_at_long_wavelengths": 1.79, "electronic_permittivity": 3.2, "refractive_index_at_589_nm": 1.83, "refractive_index_at_589_nm_by_polarisation": {"at 10° from c": 1.8, "at 12° from a": 1.84, "at 4° from b": 1.85}, "birefringence_at_long_wavelengths": 0.046, "birefringence_at_589_nm": 0.051, "abbe_number": 26, "onset_of_direct_absorption_at_1_per_μm_eV": 3.41, "onset_above_band_gap_eV": 0.03, "onset_of_direct_absorption_at_10_per_μm_eV": 5.04, "direct_absorption_at_589_nm_per_μm": 0, "efficiency_of_an_ideal_solar_cell_0.5_μm_thick_by_direct_absorption_percent": 0.4}, "ground_state": {"method": "r²SCAN+U+rVV10", "program": "dft", "energy_above_hull_meV_per_atom": 91, "magnetic_order": "antiferromagnetic"}, "notes_on_the_results": {"notes": ["Every transition is moved up by 1.60 eV, which makes the least direct gap 3.40 eV, as in HSE06. The band gap in HSE06 is 3.38 eV, and without phonons nothing is absorbed between the two.", "The transition across r²SCAN+U+rVV10's least direct gap is weak: its Kane energy 2|p|²/m is 0.01 eV, as a mean over polarisations. The first transition at that point whose mean Kane energy is 1 eV or more lies 2.49 eV higher.", "Some polarisation reaches 1 per μm at 3.40 eV, but from 3.52 to 4.17 eV none does, and only at 4.27 eV do they all. The first polarisation lies at 22° from a and the last at 19° from c, 75° apart. In between, the strongest absorption falls back to 0.00 per μm, at 3.66 eV.", "Up to 10 eV, the mean ε₂, smoothed by 0.1 eV, has 5 peaks, of which the lowest in energy and the most prominent are 0.44 at 4.3 eV, 3.9 at 6.0 eV, 5.2 at 7.5 eV and 2.3 at 9.8 eV.", "A weaker band lies below the main absorption, and the onset at 1 per μm may be either's."]}, "run_times": {"this_property": ["HSE06 single point with band energies (18 atoms, 18 k-points, bands at 6 k-points, spin-polarised): 74 s on 32 vCPUs (Intel Xeon).", "r²SCAN+U+rVV10 single point with independent-particle optics (18 atoms, 90 k-points, 187 bands, k·p interpolation between the k-points, spin-polarised): 2.7 min on 16 vCPUs (Intel Xeon).", "r²SCAN+U+rVV10 single point with independent-particle optics (18 atoms, 90 k-points, 1 k-point for the optics, 45 empty bands, spin-polarised): 2.0 min on 16 vCPUs (Intel Xeon).", "Together these used 1.9 vCPU-hours."]}}